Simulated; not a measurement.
{"formula": "AlVO3", "space_group": "P-1", "property": "surface energy and band edges", "of": {"face": "(1 0 0)", "termination": "O, with O at 0.14 Å and AlV at 0.45 Å beneath it as cut"}, "method": {"name": "r²SCAN+U (U = 1 eV on V) on a slab, with HSE06 for the band edges that are marked so", "program": "dft", "known_error": "Magnets with a gap are untested, and on ten faces of other crystals ionisation energies were on average 0.8 eV too low in r²SCAN and 0.4 eV off in HSE06, and up to 1.7 and 1.1 too low. No slab in those tests had a U."}, "notes": ["The slab was started in the crystal's magnetic order, and no other was tried at the face.", "The moments are sizes, for each element's outermost atoms, however deep those lie. Each is within a sphere whose radius is about 0.4 of its atom's shortest bond, so a change in that bond at the face changes the value by that alone.", "The cut breaks 7.7 Al–O (1.85 Å) and 7.7 V–O (2.01 Å) bonds per nm², for the two new faces together.", "The slab is bare and stoichiometric. A learned potential (PET-OMat) chose its cut and starting positions, from which r²SCAN+U relaxed it, with its middle held. A reconstruction may have been missed.", "The remaining notes are on the crystal's structure and ground state.", "The crystal's structure is within 0.1 Å of space group R-3.", "In our tests on oxides, the gap in r²SCAN with a U missed measured ones by 0.5 eV on average, and was about as often too wide as too narrow.", "r²SCAN+U can choose the wrong magnetic order, or give one to a crystal that really has none.", "With a U, an order of the d orbitals can distort a crystal far more than it really does."], "caution": "Some of these results are doubtful; see the notes after them.", "structure": {"cell": {"a": 4.886, "b": 4.891, "c": 5.285, "alpha": 90.08, "beta": 116.94, "gamma": 119.83}, "sites": [["Al", "2i", 0.1996, 0.3505, 0.05], ["V", "2i", 0.2041, 0.8486, 0.5552], ["O", "2i", 0.0057, 0.0579, 0.2398], ["O", "2i", 0.2865, 0.7311, 0.236], ["O", "2i", 0.3254, 0.5558, 0.7629]], "relaxed_in": "r²SCAN+U (U = 1 eV on V)", "starting_structure": "a calculated one from the Materials Project", "slab": {"atoms": 100, "thickness_A": 18.1, "surface_cell": {"a": 7.2, "b": 7.21, "gamma": 94.4}}}, "values": {"surface_energy_J_per_m2": 1.54, "ionisation_energy_eV": 4.87, "electron_affinity_eV": 3.5, "ionisation_energy_hse06_eV": 5.7, "electron_affinity_hse06_eV": 2.81, "gap_at_face_eV": 1.38, "tensile_surface_stress_averaged_over_directions_N_per_m": 0.0, "outer_atoms_move_out_from_slab_middle_A": {"O": -0.11}, "moment_within_spheres_of_topmost_atoms_μB": {"V": 1.43}, "their_moment_within_spheres_in_the_crystal_μB": {"V": 1.49}}, "ground_state": {"method": "r²SCAN+U", "program": "dft", "energy_above_hull_meV_per_atom": 24, "magnetic_order": "antiferromagnetic", "kind_of_order_is_decided_in_this_method": false}, "notes_on_the_results": {"notes": ["In HSE06 the crystal and the slab may have their open shells in different states, so its band edges are less sure.", "In the slab's middle, the orbitals that have a U started from the crystal's own filling. Near its faces they went on from a thinner slab's, which had started from that too. The free atoms were slightly shaken. Some or all of the outer V ions ended in another filling than the crystal's. The outer ions' other fillings weren't searched, and one may lie lower.", "The remaining notes are on the crystal's structure and ground state.", "The crystal's relaxation began in space group R-3 with 10 atoms in the primitive cell, and didn't keep that symmetry.", "Learned potentials relaxed some other structures of this formula and put them higher, and DFT didn't calculate them, so one may still be lower.", "The magnetic order is undecided, since the states that were compared may fill their orbitals differently."]}, "run_times": {"this_property": ["The learned potential PET-OMat, first guess at the structure, which DFT may not use (20 atoms): 15 s on 4 vCPUs (AMD EPYC).", "The learned potential PET-OMat, screening and relaxations of candidate slabs, 5 runs: from 49 s (at most 96 atoms, 1 face) to 5.1 min (at most 200 atoms, 6 faces) on 16 vCPUs (Intel Xeon), summing to 11 min.", "r²SCAN+U relaxation in a fixed cell, 9 runs (spin-polarised): from 24 s (20 atoms, 72 k-points, 5 steps) to 4.9 min (100 atoms, 8 k-points, cell with vacuum, 7 steps) on 16 vCPUs (AMD EPYC), summing to 23 min.", "r²SCAN+U single point, 12 runs (spin-polarised): from 9 s (20 atoms, 72 k-points) to 2.7 min (100 atoms, 15 k-points, cell with vacuum) on 16 vCPUs (AMD EPYC), summing to 11 min.", "r²SCAN+U single point with band energies, 4 runs (spin-polarised): from 9 s (20 atoms, 48 k-points, bands at 1 k-point) to 5.2 min (100 atoms, 15 k-points, bands at 29 k-points, cell with vacuum) on 16 vCPUs (AMD EPYC), summing to 13 min.", "HSE06 single point with band energies (20 atoms, 48 k-points, bands at 4 k-points, spin-polarised): 56 s on 16 vCPUs (AMD EPYC).", "HSE06 single point, 3 runs (60 atoms, spin-polarised, cell with vacuum): from 56 min (4 k-points) to 74 min (6 k-points) on 16 vCPUs (AMD EPYC), summing to 3.2 h.", "HSE06 single point, with its SCF unconverged (60 atoms, 6 k-points, spin-polarised, cell with vacuum): 5.6 min on 16 vCPUs (AMD EPYC).", "Together these used 68 vCPU-hours.", "These runs were for 3 cuts of its faces together."]}}